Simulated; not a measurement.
{"formula": "C18H4CuF10N2O4", "space_group": "P-1", "property": "one free layer's structure and bands, and the energy to peel it off the crystal", "method": {"name": "r²SCAN+rVV10, with HSE06 for the gap that is marked so", "program": "dft", "known_error": "Layers with moments or a Hubbard U are all but untested against measurement, and in our tests of r²SCAN+rVV10 on others its exfoliation energies lay within the wide scatter of measurements for three crystals and 35% under the one measurement for a fourth, the gaps of 11 monolayers were on average a fifth narrower than tunnelling spectra give on a substrate (which itself narrows them), and the ionisation energies of three dichalcogenides were within 0.15 eV of the usual values on a substrate, so that with the narrow gaps their affinities came out 0.4 to 0.6 eV too large, while wide-gap BN's ionisation energy was 1.5 eV too small. Those tests were all without HSE06."}, "notes": ["Here k is in the reciprocal vectors of the layer's cell.", "The layer's values leave out spin–orbit coupling.", "The free layer keeps the order of spins that it has within the crystal, and no other was tried.", "The shortest contact between the crystal's layers is F–F.", "The layer was relaxed with about 14 Å of vacuum between its images, keeping its symmetry, and wasn't tested for distortions or unstable vibrations. Its cell is converged to about 0.3% by its stress, with any steps made between relaxations in fixed cells.", "The space group and the ground state are the bulk crystal's, as are the sizes of the errors in the later notes, though their warnings about the method hold for the layer too.", "The remaining notes are on the crystal's structure and ground state.", "Without a U, the gap in r²SCAN+rVV10 of a compound with moments on an open d shell can be several times too narrow.", "r²SCAN+rVV10 can choose the wrong magnetic order, or give one to a crystal that really has none."], "caution": "Some of these results are doubtful; see the notes after them.", "values": {"exfoliation_energy_meV_per_Å2": 10.3, "exfoliation_energy_meV_per_atom": 8, "layer_band_gap_eV": 1.77, "layer_gap_is_direct": null, "layer_least_direct_gap_eV": 1.82, "layer_least_direct_gap_at": "k = (0.5, 0.5)", "layer_band_gap_hse06_eV": 3.37, "layer_ionisation_energy_eV": 6.58, "layer_electron_affinity_eV": 4.8, "layer_magnetic_order": "antiferromagnetic", "layer_thickness_between_outermost_nuclei_Å": 14.43, "layer_strain_when_freed_percent": {"least": -1.4, "greatest": 0.3}, "layer_spacing_in_the_crystal_Å": 14.94, "shortest_contact_between_layers_Å": 2.77}, "structure": {"free_layer": {"layer_group_in_its_standard_setting": "p-1", "cell": {"a": 4.596, "b": 12.65, "gamma": 89.61}, "columns": ["element", "x", "y", "height_Å", "moment_within_its_sphere_μB"], "atoms": [["Cu", 0.2199, 0.2518, -0.239, 0.66], ["Cu", 0.7801, 0.7482, 0.239, -0.66], ["C", 0.2902, 0.8319, -6.133, 0.0], ["C", 0.417, 0.3451, -6.04, 0.0], ["C", 0.2847, 0.7279, -5.686, 0.0], ["C", 0.6333, 0.4054, -5.456, 0.0], ["C", 0.4514, 0.9073, -5.45, 0.0], ["C", 0.3148, 0.2562, -5.383, 0.0], ["C", 0.4411, 0.7002, -4.552, 0.0], ["C", 0.6003, 0.8777, -4.303, 0.0], ["C", 0.7426, 0.3772, -4.212, 0.0], ["C", 0.4282, 0.2289, -4.146, 0.0], ["C", 0.5983, 0.7744, -3.84, 0.0], ["C", 0.6447, 0.2882, -3.515, 0.0], ["C", 0.7457, 0.7438, -2.549, 0.0], ["C", 0.7574, 0.2585, -2.154, 0.0], ["C", 0.1901, 0.0274, -0.955, 0.0], ["C", 0.2842, 0.4804, -0.861, 0.0], ["C", 0.1055, 0.9234, -0.789, 0.0], ["C", 0.4039, 0.5802, -0.75, 0.0], ["C", 0.5961, 0.4198, 0.75, 0.0], ["C", 0.8945, 0.0766, 0.789, 0.0], ["C", 0.7158, 0.5196, 0.861, 0.0], ["C", 0.8099, 0.9726, 0.955, 0.0], ["C", 0.2426, 0.7415, 2.154, 0.0], ["C", 0.2543, 0.2562, 2.549, 0.0], ["C", 0.3553, 0.7118, 3.515, 0.0], ["C", 0.4017, 0.2256, 3.84, 0.0], ["C", 0.5718, 0.7711, 4.146, 0.0], ["C", 0.2574, 0.6228, 4.212, 0.0], ["C", 0.3997, 0.1223, 4.303, 0.0], ["C", 0.5589, 0.2998, 4.552, 0.0], ["C", 0.6852, 0.7438, 5.383, 0.0], ["C", 0.5486, 0.0927, 5.45, 0.0], ["C", 0.3667, 0.5946, 5.456, 0.0], ["C", 0.7153, 0.2721, 5.686, 0.0], ["C", 0.583, 0.6549, 6.04, 0.0], ["C", 0.7098, 0.1681, 6.133, 0.0], ["O", 0.9612, 0.6861, -2.55, 0.0], ["O", 0.0091, 0.2934, -1.857, 0.05], ["O", 0.6173, 0.7826, -1.519, -0.07], ["O", 0.6044, 0.2037, -1.403, 0.0], ["O", 0.3956, 0.7963, 1.403, 0.0], ["O", 0.3827, 0.2174, 1.519, 0.07], ["O", 0.9909, 0.7066, 1.857, -0.05], ["O", 0.0387, 0.3139, 2.55, 0.0], ["N", 0.0825, 0.1032, -0.167, 0.06], ["N", 0.3793, 0.4002, -0.105, 0.05], ["N", 0.6207, 0.5998, 0.105, -0.05], ["N", 0.9175, 0.8969, 0.167, -0.06], ["H", 0.3457, 0.0506, -1.708, 0.0], ["H", 0.1124, 0.4646, -1.571, 0.0], ["H", 0.1955, 0.8612, -1.408, 0.0], ["H", 0.3194, 0.6443, -1.353, 0.0], ["H", 0.6806, 0.3557, 1.353, 0.0], ["H", 0.8045, 0.1388, 1.408, 0.0], ["H", 0.8876, 0.5354, 1.571, 0.0], ["H", 0.6543, 0.9494, 1.708, 0.0], ["F", 0.1412, 0.8594, -7.217, 0.0], ["F", 0.3078, 0.3721, -7.216, 0.0], ["F", 0.1273, 0.6567, -6.334, 0.0], ["F", 0.7331, 0.4901, -6.085, 0.0], ["F", 0.1075, 0.1981, -5.941, 0.0], ["F", 0.4618, 0.006, -5.904, 0.0], ["F", 0.4299, 0.6007, -4.117, 0.0], ["F", 0.9428, 0.4413, -3.699, 0.0], ["F", 0.7516, 0.9515, -3.64, 0.0], ["F", 0.3227, 0.1412, -3.598, 0.0], ["F", 0.6773, 0.8588, 3.598, 0.0], ["F", 0.2484, 0.0485, 3.64, 0.0], ["F", 0.0572, 0.5587, 3.699, 0.0], ["F", 0.5701, 0.3993, 4.117, 0.0], ["F", 0.5382, 0.994, 5.904, 0.0], ["F", 0.8925, 0.8019, 5.941, 0.0], ["F", 0.2669, 0.5099, 6.085, 0.0], ["F", 0.8727, 0.3433, 6.334, 0.0], ["F", 0.6922, 0.6279, 7.216, 0.0], ["F", 0.8588, 0.1406, 7.217, 0.0]], "relaxed_in": "r²SCAN+rVV10"}, "bulk_crystal": {"cell": {"a": 4.65, "b": 12.646, "c": 14.962, "alpha": 91.53, "beta": 93.1, "gamma": 89.68}, "sites": [["Cu", "2i", 0.2388, 0.2509, 0.019], ["C", "2i", 0.1086, 0.5798, 0.0515], ["C", "2i", 0.2046, 0.4772, 0.0634], ["C", "2i", 0.2009, 0.7509, 0.8548], ["C", "2i", 0.2346, 0.2406, 0.8329], ["C", "2i", 0.2191, 0.8699, 0.7205], ["C", "2i", 0.2937, 0.0223, 0.0567], ["C", "2i", 0.3063, 0.7783, 0.7651], ["C", "2i", 0.3324, 0.3681, 0.7114], ["C", "2i", 0.3308, 0.7799, 0.3739], ["C", "2i", 0.3702, 0.2574, 0.355], ["C", "2i", 0.3333, 0.8985, 0.6408], ["C", "2i", 0.3609, 0.2676, 0.7457], ["C", "2i", 0.3632, 0.6787, 0.4072], ["C", "2i", 0.4018, 0.9206, 0.0468], ["C", "2i", 0.456, 0.1645, 0.3959], ["C", "2i", 0.4651, 0.3958, 0.6347], ["C", "2i", 0.4732, 0.8062, 0.2987], ["C", "2i", 0.488, 0.2848, 0.2759], ["O", "2i", 0.0186, 0.1856, 0.8344], ["O", "2i", 0.0502, 0.2155, 0.1283], ["O", "2i", 0.3613, 0.6996, 0.9071], ["O", "2i", 0.3802, 0.28, 0.9009], ["N", "2i", 0.0937, 0.3982, 0.0119], ["N", "2i", 0.3907, 0.1015, 0.0095], ["H", "2i", 0.1302, 0.0403, 0.1036], ["H", "2i", 0.2003, 0.6447, 0.0918], ["H", "2i", 0.3171, 0.8572, 0.0844], ["H", "2i", 0.3715, 0.4575, 0.1133], ["F", "2i", 0.0275, 0.9366, 0.7543], ["F", "2i", 0.172, 0.4409, 0.753], ["F", "2i", 0.1651, 0.85, 0.4148], ["F", "2i", 0.1746, 0.3193, 0.392], ["F", "2i", 0.2311, 0.6536, 0.4803], ["F", "2i", 0.2456, 0.9859, 0.6005], ["F", "2i", 0.3352, 0.1363, 0.4698], ["F", "2i", 0.4297, 0.4915, 0.6011], ["F", "2i", 0.397, 0.3757, 0.2411], ["F", "2i", 0.4429, 0.9035, 0.2672]], "relaxed_in": "r²SCAN+rVV10", "starting_structure": "a measured one from the Crystallography Open Database"}}, "ground_state": {"method": "r²SCAN+rVV10", "program": "dft", "energy_above_hull_meV_per_atom": 325, "magnetic_order": "antiferromagnetic"}, "notes_on_the_results": {"notes": ["The layer's gap comes out indirect, with its valence top at k = (0, 0.5) and its conduction bottom at k = (0.5, 0), but by under 0.1 eV, too little for the method to settle.", "In HSE06, by the DFT code, at the same positions and without spin–orbit coupling, the layer's gap is 3.37 eV. The crystal's gap in HSE06 is 3.36 eV."]}, "run_times": {"this_property": ["r²SCAN+rVV10 single point, 13 runs (78 atoms, spin-polarised): from 29 s to 53 s (both of those: 20 k-points) on 16 vCPUs (AMD EPYC), summing to 10 min.", "r²SCAN+rVV10 relaxation in a fixed cell, 9 runs (78 atoms, spin-polarised): from 71 s (10 k-points, cell with vacuum, 10 steps) to 7.7 min (20 k-points, 9 steps) on 16 vCPUs, summing to 28 min.", "r²SCAN+rVV10 single point with band energies, 2 runs (78 atoms, 10 k-points, spin-polarised, cell with vacuum): 90 s (bands at 36 k-points) and 2.6 min (bands at 42 k-points) on 16 vCPUs (AMD EPYC).", "HSE06 single point with band energies, 2 runs (78 atoms, spin-polarised): 2.6 min (10 k-points, bands at 2 k-points) and 4.5 min (6 k-points, bands at 3 k-points, cell with vacuum) on 32 vCPUs (Intel Xeon).", "Together these used 15 vCPU-hours."]}}